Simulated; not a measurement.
{"formula": "Eu2B5O9(OH)·H2O", "space_group": "P1", "property": "magnetic ground state among collinear orders", "method": {"name": "r²SCAN", "program": "dft", "known_error": "On compounds whose moments are Eu's in our tests, it told rightly whether a magnet has a net moment or is an antiferromagnet in 40 of 65, gave a net moment to 25 of the 51 antiferromagnets, and gave moments to all 6 that have no magnetic order. Its competing phases and elements may have used any of our builds. Put on one zero, their energies agreed within 0.13 meV per atom in nine of ten, but about one magnetic run in fifty ended in another state."}, "notes": ["The moments are spins alone, and a site's is that within a sphere whose radius is about 0.4 of its atom's shortest bond.", "A label such as Eu1 counts that element's sites, in the structure's order.", "r²SCAN can make the volume of a compound of divalent Eu 5% too small.", "r²SCAN puts europium's filled 4f states too high, so the real gap may be much wider than r²SCAN's."], "caution": "Some of these results are doubtful; see the notes after them.", "values": {"magnetic_order": "ferromagnetic", "kind_of_order_is_decided_in_this_method": false, "net_moment_μB_per_formula_unit": 14.0, "magnetisation_T": 0.79, "site_moments_μB": {"Eu1": 6.78, "Eu2": 6.77}, "list_of_orders": [{"order": "parallel spins", "energy_meV_per_magnetic_atom": 0}, {"order": "spins opposed in none of the Eu1–Eu2 pairs at 4.01 Å, none at 4.24 Å and all at 4.92 Å", "energy_meV_per_magnetic_atom": 0.2}, {"order": "spins opposed in none of the Eu1–Eu2 pairs at 4.01 Å, half at 4.24 Å and none at 4.92 Å", "energy_meV_per_magnetic_atom": 0.3}, {"order": "spins opposed in none of the Eu1–Eu2 pairs at 4.01 Å, half at 4.24 Å and all at 4.92 Å", "energy_meV_per_magnetic_atom": 0.4}, {"order": "spins opposed in all of the Eu1–Eu2 pairs at 4.01 Å, none at 4.24 Å and none at 4.92 Å", "energy_meV_per_magnetic_atom": 0.6}]}, "structure": {"cell": {"a": 6.382, "b": 6.495, "c": 6.518, "alpha": 76.21, "beta": 60.87, "gamma": 61.37}, "sites": [["Eu", "1a", 0, 0, 0], ["Eu", "1a", 0.1779, 0.3902, 0.4174], ["H", "1a", 0.0551, 0.9184, 0.482], ["H", "1a", 0.3679, 0.8808, 0.5023], ["H", "1a", 0.7849, 0.9036, 0.5413], ["B", "1a", 0.3381, 0.3454, 0.9241], ["B", "1a", 0.5766, 0.4388, 0.5127], ["B", "1a", 0.5856, 0.5852, 0.8292], ["B", "1a", 0.5914, 0.9035, 0.9786], ["B", "1a", 0.8282, 0.4929, 0.0716], ["O", "1a", 0.0825, 0.3414, 0.0751], ["O", "1a", 0.1851, 0.996, 0.5615], ["O", "1a", 0.3483, 0.5463, 0.9753], ["O", "1a", 0.4113, 0.3394, 0.6737], ["O", "1a", 0.5031, 0.8384, 0.8621], ["O", "1a", 0.5341, 0.1324, 0.9942], ["O", "1a", 0.6295, 0.4256, 0.2851], ["O", "1a", 0.6716, 0.5498, 0.5765], ["O", "1a", 0.7572, 0.744, 0.0756], ["O", "1a", 0.8202, 0.4409, 0.87], ["O", "1a", 0.9676, 0.8568, 0.4243]], "relaxed_in": "r²SCAN", "starting_structure": "a guess, made by putting other elements into another crystal's structure, and relaxing or resizing it with learned potentials"}, "ground_state": {"method": "r²SCAN", "program": "dft", "energy_above_hull_meV_per_atom": 7}, "notes_on_the_results": {"notes": ["By their coarse meshes of k-points, the list's energies can be several meV off.", "The lowest orders that were compared lie within 1 meV per magnetic atom of each other, so in this method the crystal would order only below about 10 K, if at all, unless other pairs of spins couple more strongly.", "Going by its formulas, the lowest mixture of competing phases holds more trivalent Eu than the crystal does. r²SCAN binds that ion too weakly, and so puts the crystal too low against that mixture.", "The magnetic order is undecided, since the lowest states are too close to rank with confidence. One of them has opposed spins and no net moment, and the values are for another.", "This is the lowest state found from 16 collinear starts. The list's distances and energies, per Eu, are from rougher runs with fewer k-points, on the structure relaxed from parallel spins. With the full k-points, and relaxed only where that promised a gain, the best other state lies 0.2 meV per Eu higher. The gap depends on the order: in r²SCAN and on the same k-points, another state, with opposed spins and no net moment, has a gap that is 0.09 eV wider. The list leaves out further states, from +0.7 up."]}}